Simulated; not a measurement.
{"property": "migration barrier of a dopant or an impurity", "host": "SiC", "host_structure": "3C", "guest": "Au", "defect": "interstitial Au", "charge": 1, "unpaired_electrons": 0, "choice_of_charge": "A rough first look in r²SCAN tried the charges +3, +1, 0 and −1. This one was taken as the lowest of those over part of the gap. It needn't be the stable one at a given Fermi level.", "definition": "The highest point of the lowest path that was found on which the guest can travel without end in at least one direction, counted from the defect's lowest form (a form is a relaxed local minimum), at a fixed charge and spin. As for diffusion in equilibrium, the path needn't pass through that form, though a guest that starts there has to get out of it first. The guest may take a host atom's site while that atom stays beside it (within 3.3 Å for the lowest form, unless the path has a lower one, and about 4.7 Å on the way, or 0.3 Å more in the larger cell). It leaves out the energy to form the defect, and any trapping at others.", "method": "Plane-wave PAW DFT in our DFT code, on the host's r²SCAN lattice, with the supercell fixed and all atoms free. Forms were relaxed from many starts and joined by climbing-image elastic bands, in r²SCAN at 420 eV, in 128 sites with one mean-value k-point. The search then went on from its low forms and hops in 250 sites with one mean-value k-point. In all it took 87 relaxations and 59 bands in r²SCAN. r²SCAN's barrier is from single points on the deciding structures, at 520 eV with 2×2×2 k-points. HSE06's adds to each of those the change from r²SCAN to HSE06 in the 128-site cell, where both relaxed the forms and the bands. HSE06 had no search of its own. The barrier has no spin polarisation. Single points at 420 eV, with the searches' k-points, then tested the lowest form and the highest saddle against r²SCAN's triplet and, if that lay under 2.5 eV above, against a start with opposite spins. Warnings about magnetism can come from those. A charged cell has a uniform background, and no correction, which would nearly cancel in a barrier. There is no zero-point, thermal, spin–orbit or added dispersion term.", "known_errors": "Against measured barriers of interstitials, r²SCAN missed 13 in covalent semiconductors, mostly silicon, by 0.11 eV on average (at worst 0.75 too low); 5 of H, Li and He in TiO₂, SnO₂ and In₂O₃ by 0.42 eV on average (at worst 1.15 too low); and 10 loosely measured ones, most in nitrides, by 0.43 eV on average (at worst 1.15 too low). HSE06 did about as well. None was of a halogen or in HfO₂, ZrO₂ or Al₂O₃, and a measured barrier can include trapping or be along a harder direction. The search can miss a lower form or path. A second one, with other random starts and twice the effort, moved 3 of 97 barriers by over 0.1 eV. VASP, on the same structures, came within 0.02 eV of 18 r²SCAN barriers of closed-shell defects in hosts with a gap, on average, and 0.11 at worst.", "migration_barrier_eV": {"r2SCAN": 1.77, "HSE06": 1.85}, "r2SCAN_barrier_is_for_travel": "in all three dimensions", "directions": {"about": "These are r²SCAN's as relaxed, and those by extent count from form A. Directions and planes are in the conventional cell, and stand for their equivalents, which together may span more dimensions than one path does. All but the lowest had a lighter search, and so are upper bounds.", "r2SCAN_barriers_by_extent_of_travel_eV": {"in all three dimensions": 1.75}, "if_it_never_rests_on_a_host_site": {"r2SCAN_barrier_eV": 1.1, "from_a_form_whose_r2SCAN_energy_is_eV": 0.65, "which_is": "Au between the sites. Nearest to the guest are 2 C at 1.97 to 2.02 Å, 1 Si at 2.13 Å, 2 C at 2.38 to 2.39 Å and 2 Si at 2.42 to 2.44 Å."}}, "path": {"about": "Structures and energies here are r²SCAN's as relaxed, before the final single points, and energies count from form A. A letter stands for all of a form's copies by symmetry, and a hop may be taken either way. Up to five of the lowest forms are listed, with those on the path. Other atoms than those named may lie well off their sites. A hop's end can differ from its form's energy, since with few k-points the copies do, and since nearly alike structures count as one form.", "forms": {"A": {"r2SCAN_energy_eV": 0.0, "is": "Au 0.3 Å from a site of Si, with a displaced Si atom 2.2 Å from it. Nearest to the guest are 2 C at 2.05 Å, 1 Si at 2.25 Å and 2 C at 2.43 Å."}, "B": {"r2SCAN_energy_eV": 0.65, "is": "Au between the sites. Nearest to the guest are 2 C at 1.97 to 2.02 Å, 1 Si at 2.13 Å, 2 C at 2.38 to 2.39 Å and 2 Si at 2.42 to 2.44 Å."}, "C": {"r2SCAN_energy_eV": 1.49, "is": "Au 0.3 Å from a site of C, with a displaced C atom 2.2 Å from it. Nearest to the guest are 1 C at 2.23 Å and 4 Si at 2.29 to 2.32 Å."}, "D": {"r2SCAN_energy_eV": 1.82, "is": "Au 0.3 Å from a site of C, with a displaced C atom 2.1 Å from it. Nearest to the guest are 1 C at 2.07 Å and 4 Si at 2.24 to 2.34 Å."}}, "hops": [{"hop": 1, "between": ["B", "A"], "largest_moves": "Si by 1.4 Å and Au by 1.2 Å", "r2SCAN_energies_along_it_eV": [0.58, 0.65, 0.73, 0.46, 0.0]}, {"hop": 2, "between": ["B", "B"], "largest_moves": "Au by 2.0 Å", "r2SCAN_energies_along_it_eV": [0.58, 0.98, 1.75, 1.19, 0.78, 0.61], "is_the_highest": true}, {"hop": 3, "between": ["B", "B"], "largest_moves": "Au by 1.0 Å", "r2SCAN_energies_along_it_eV": [0.61, 0.76, 0.93, 0.8, 0.62]}], "a_sequence_of_hops_that_repeats": [1, 2, 3, 1], "at_the_highest_saddle": "Nearest to the guest are 1 C at 1.93 Å, 1 Si at 2.12 Å, 2 C at 2.29 Å and 1 Si at 2.40 Å."}, "r2SCAN_as_relaxed_by_sites_in_the_supercell_eV": {"128": 1.73, "250": 1.75, "128, for the larger cell's form and saddle": 1.74}, "structures": {"about": "The cells are the host's r²SCAN ones. The atoms are those within 4.5 Å of the guest, in Å from it, as r²SCAN relaxed them. The saddle needn't lie beside the lowest form.", "space_group": "F-43m (216)", "conventional_cell_ang": [[4.356, 0.0, 0.0], [0.0, 4.356, 0.0], [0.0, 0.0, 4.356]], "supercell_ang": [[0.0, 10.891, 10.891], [10.891, 0.0, 10.891], [10.891, 10.891, 0.0]], "lowest_form": ["Au 0.00 0.00 0.00", "C -0.93 -1.29 1.29", "C -0.93 1.29 -1.29", "Si 2.25 0.00 0.00", "C 1.68 1.24 1.24", "C 1.68 -1.24 -1.24", "Si -1.87 -0.03 2.20", "Si -1.87 2.20 -0.03", "Si -1.87 -2.20 0.03", "Si -1.87 0.03 -2.20", "Si 0.33 2.19 2.19", "Si 0.33 -2.19 -2.19", "Si 0.32 -2.21 2.21", "Si 0.32 2.21 -2.21", "C -2.94 1.09 1.09", "C -2.94 -1.09 -1.09", "Si 2.55 2.39 0.05", "Si 2.55 0.05 2.39", "Si 2.55 -0.05 -2.39", "Si 2.55 -2.39 -0.05", "C -0.75 1.08 3.26", "C -0.75 3.26 1.08", "C -0.75 -3.26 -1.08", "C -0.75 -1.08 -3.26", "C 1.43 -1.09 3.29", "C 1.43 3.29 -1.09", "C 1.43 -3.29 1.09", "C 1.43 1.09 -3.29", "C 3.53 -1.04 1.04", "C 3.53 1.04 -1.04", "Si -4.02 0.00 0.00", "Si 0.32 0.00 4.37", "Si 0.32 -4.37 -0.01", "Si 0.32 4.37 0.00", "Si 0.32 0.00 -4.37"], "highest_saddle": ["Au 0.00 0.00 0.00", "C -0.83 -1.53 0.83", "Si 1.44 0.56 -1.45", "C 1.90 1.20 0.43", "C -0.43 1.20 -1.91", "Si -1.70 -0.08 1.69", "Si 0.65 2.17 1.54", "Si -1.54 2.17 -0.65", "Si 0.61 -2.30 1.62", "Si -1.63 -2.30 -0.61", "C -0.47 1.06 2.65", "C -2.65 1.06 0.46", "C 1.92 -1.14 -1.92", "Si 2.84 -0.03 1.53", "Si -1.53 -0.02 -2.85", "C -0.44 3.25 0.44", "C 1.72 -1.11 2.61", "C -2.61 -1.11 -1.72", "Si 2.84 -2.20 -0.66", "Si 0.65 -2.20 -2.84", "C 1.72 -3.27 0.44", "C -0.44 -3.27 -1.72", "Si 0.63 -0.03 3.72", "Si -3.72 -0.03 -0.64", "Si 2.94 2.29 -0.64", "Si 0.64 2.29 -2.94", "C -2.73 -1.17 2.73", "C 3.92 -1.11 0.43", "C -0.44 -1.11 -3.92", "C 1.75 3.27 -1.76", "Si 3.01 -0.08 -3.01", "C -0.47 -3.38 2.70", "C -2.71 -3.38 0.46", "C 3.91 1.07 -1.77", "C 1.77 1.07 -3.92", "Si 0.64 4.35 -0.65", "Si 0.64 -4.38 -0.64"]}, "warnings_in_any_run_including_those_set_aside": {"cutoff_below_recommended": "The cutoff of 420 eV is below the recommended 500 eV.", "lost_moment": "An atom or the cell lost its initial magnetic moment.", "neb_end_point": "The first end point has a residual force of 0.093 eV/Å, so the barrier from this end point is underestimated.", "barrier_in_doubt": "The path is highest at an end point, so it has no barrier, to the accuracy of force_tolerance."}, "run_times": ["a first look at one charge, with several r²SCAN relaxations side by side, in our DFT code (129 atoms): 257 s on 16 vCPUs (AMD EPYC).", "a stretch of the search, which is many r²SCAN relaxations and elastic bands, in our DFT code, 2 runs (129 to 251 atoms): 2,090 to 5,531 s each on 16 vCPUs (AMD EPYC).", "r²SCAN single point, in our DFT code, 2 runs (129 atoms): 18 to 19 s each on 16 vCPUs (AMD EPYC).", "r²SCAN single point, at the higher cutoff and on the finer mesh, in our DFT code, 2 runs (251 atoms): 104 to 157 s each on 16 vCPUs (AMD EPYC).", "relaxations in r²SCAN and then in HSE06, in our DFT code (129 atoms): 99 s on 16 vCPUs (AMD EPYC).", "elastic bands in r²SCAN and then in HSE06, with their ends' relaxations, in our DFT code (129 atoms): 516 s on 16 vCPUs (AMD EPYC).", "HSE06 single point, in our DFT code (129 atoms): 61 s on 16 vCPUs (AMD EPYC).", "r²SCAN single points that test a closed shell against spin-polarised states, in our DFT code (251 atoms): 377 s on 16 vCPUs (AMD EPYC).", "r²SCAN and HSE06 single points that test a closed shell against spin-polarised states, in our DFT code, 2 runs (129 atoms): 354 to 412 s each on 16 vCPUs (AMD EPYC)."]}